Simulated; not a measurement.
{"formula": "ScAg8In2", "space_group": "C2/m", "property": "Bader charges", "method": {"name": "r²SCAN, with Bader's analysis of the density", "program": "our DFT code", "known_error": "In our tests on over 100 crystals, our DFT code's and VASP's mean charges of an element differed by 0.01 e in the median, and by about 0.3 e at most, in perchlorates, where our DFT code's match a calculation with all the electrons."}, "notes": ["Sites are numbered by element in the order of the structure's list, and are given only where an element's atoms differ by 0.05 e or more.", "A Bader charge is not an oxidation state: in a salt it's usually smaller, and in an alloy it also counts how the atoms share the space.", "Our own script averages the atoms' charges, and gives any maximum of the density on a bond between two like atoms of a non-metal or metalloid to those atoms.", "Electrons between the atoms, as in an electride, count as an atom's unless the density has a maximum there."], "values": {"mean_charges_e": {"Sc": 1.61, "Ag": -0.29, "In": 0.35}, "charges_of_unlike_sites_e": {"Ag1": -0.22, "Ag2": -0.26, "Ag3": -0.39, "Ag4": -0.29}, "mean_basin_volumes_Å3": {"Sc": 11.4, "Ag": 19.2, "In": 18.9}}, "structure": {"cell": {"a": 15.004, "b": 4.202, "c": 6.69, "beta": 106.09}, "sites": [["Sc", "2a", 0, 0, 0], ["Ag", "4i", 0.0897, 0, 0.4592], ["Ag", "4i", 0.1794, 0, 0.9111], ["Ag", "4i", 0.3658, 0, 0.8138], ["Ag", "4i", 0.4559, 0, 0.2705], ["In", "4i", 0.2732, 0, 0.3484]], "relaxed_in": "r²SCAN", "starting_structure": "a calculated one from the Alexandria database"}, "ground_state": {"method": "r²SCAN", "program": "our DFT code", "energy_above_hull_meV_per_atom": 64, "magnetic_order": "none"}, "run_times": {"this_property": ["Our DFT code, r²SCAN single point with Bader charges (11 atoms, 432 k-points): 13 s on 16 vCPUs (AMD EPYC)."]}}